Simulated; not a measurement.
{"formula": "LiSr4B3N6", "space_group": "Im-3m", "property": "effective masses", "method": {"name": "r²SCAN without spin–orbit coupling or phonons, as the bare bands' conductivity masses, averaged over each edge's carriers at 300 K", "program": "The DFT code and BoltzTraP2 26.3.1", "known_error": "In our tests against HSE06 with spin–orbit coupling, r²SCAN's mean masses were 8% off for the electrons of 12 semiconductors and 13% off for the holes of nine, which were mostly too light."}, "notes": ["The distance to the next band is the least at one k-point, among the states within 0.1 eV of the edge.", "The remaining notes are on the crystal's structure and ground state.", "The gap in r²SCAN is typically 20 to 30% too narrow, by our tests."], "structure": {"cell": {"a": 7.445}, "sites": [["Li", "2a", 0, 0, 0], ["Sr", "8c", 0.25, 0.25, 0.25], ["B", "6b", 0, 0.5, 0.5], ["N", "12e", 0.3198, 0, 0]], "relaxed_in": "r²SCAN", "starting_structure": "a measured one from the Crystallography Open Database"}, "values": {"electron_mass_mₑ": 0.4, "electron_density_of_states_mass_mₑ": 0.39, "effective_density_of_conduction_states_at_300_K_per_cm3": 6.2e+18, "conduction_bottom_at": "Γ", "distance_to_the_next_conduction_band_eV": 0.85, "hole_mass_mₑ": 0.91, "hole_density_of_states_mass_mₑ": 1.8, "effective_density_of_valence_states_at_300_K_per_cm3": 6e+19, "valence_top_at": "H", "distance_to_the_next_valence_band_eV": 0.0}, "ground_state": {"method": "r²SCAN", "program": "dft", "energy_above_hull_meV_per_atom": 0, "magnetic_order": "none"}, "notes_on_the_results": {"notes": ["Three bands meet at the valence top."]}, "run_times": {"this_property": ["r²SCAN single point with band energies, 3 runs (14 atoms, 4×4×4 k-mesh): from 6 s (bands at 8 k-points) to 11 s (bands at 47 k-points) on 4 vCPUs (AMD EPYC), summing to 25 s.", "r²SCAN single point with band energies, 3 runs (14 atoms, 4×4×4 k-mesh): from 8 s (bands at 93 k-points) to 8 s (bands at 320 k-points) on 16 vCPUs (AMD EPYC), summing to 24 s.", "BoltzTraP2, band interpolation and Boltzmann transport (14 atoms, 7 bands, 128 irreducible k-points): 10 s on 4 vCPUs (AMD EPYC).", "Together these used 8.7 vCPU-minutes."]}}